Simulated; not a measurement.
{"formula": "Au6SnSb", "space_group": "I4/mmm", "property": "electric field gradients and quadrupole couplings", "method": {"name": "r²SCAN", "program": "dft", "known_error": "In our tests on 74 crystals, 83 quadrupole couplings of various elements lay typically 10% from the measured ones, and within 25% four times in five, though small ones can be far off."}, "notes": ["Spin–orbit coupling is left out, which can move the gradients at and beside Au, Sn and Sb. In our tests it moved some heavy elements' by next to nothing, and Bi's in Bi₂Se₃ by over half."], "caution": "Some of these results are doubtful; see the notes after them.", "values": {"sites": null}, "structure": {"cell": {"a": 5.256, "c": 11.302}, "sites": [["Au", "4e", 0, 0, 0.2476], ["Au", "8g", 0, 0.5, 0.1276], ["Sn", "2a", 0, 0, 0], ["Sb", "2b", 0, 0, 0.5]], "relaxed_in": "r²SCAN", "starting_structure": "a calculated one from the Alexandria database"}, "ground_state": {"method": "r²SCAN", "program": "dft", "energy_above_hull_meV_per_atom": 75, "magnetic_order": "none"}, "notes_on_the_results": {"notes": ["The gradients are for atoms at rest. Vzz is the tensor's principal value of largest size, in 10²¹ V/m², and η its asymmetry. C_Q is the size of eQVzz/h, for ¹⁹⁷Au, which has spin 3/2 and Q = +547 mb (Stone, IAEA, INDC(NDS)-0833, 2021). A site's number counts its element's sites in the structure's order. None is given as a value, since a gradient at Au didn't settle.", "The gradient at Au1 didn't settle, since its Vzz of about +0.32 changes by 0.15 on a coarser mesh of k-points.", "At Au2, Vzz = −20.9 along c (towards a neighbouring Au) and η = 0.04, so ¹⁹⁷Au has C_Q = 277 MHz and its NQR line at 138 MHz.", "By Löwdin's projections, Au2's d orbitals hold 9.71 electrons, and dxy + dx²−y² − (dxz + dyz)/2 − dz² is +0.01, with z along the axis of Vzz. These counts move charge from anions to cations, so they compare only between sites with like neighbours, and to about 0.03 electron. A positive imbalance makes Vzz more positive, but uneven p orbitals, which aren't counted, often outweigh it.", "Vzz at other sites: Sn −17.4, Sb −9.43.", "At another element's site that isn't called unsure, a coarser mesh of k-points may change the gradient by up to a quarter, or by 0.04 × 10²¹ V/m² where it is small.", "The remaining notes are on the crystal's structure and ground state.", "The crystal's relaxation began in space group Fmmm with 8 atoms in the primitive cell, and ended within 0.03 Å of the higher symmetry of space group I4/mmm."]}, "run_times": {"this_property": ["r²SCAN single point with electric field gradients, 2 runs (8 atoms, 800 eV cutoff): 19 s (1,152 k-points) and 69 s (2,592 k-points) on 16 vCPUs (AMD EPYC).", "r²SCAN single point (8 atoms, 600 k-points): 40 s on 4 vCPUs (AMD EPYC).", "Together these used 26 vCPU-minutes."]}}